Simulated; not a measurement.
{"formula": "Cs6Cd2O5", "space_group": "Cm", "property": "effective masses", "method": {"name": "r²SCAN+rVV10 without spin–orbit coupling or phonons, as the bare bands' conductivity masses, averaged over each edge's carriers at 300 K", "program": "The DFT code and BoltzTraP2 26.3.1", "known_error": "We have no test on bands as narrow as its holes', whose masses depend strongly on the functional, and whose real carriers often hop as small polarons, while in our tests the electrons' masses of 12 semiconductors were 8% off HSE06's."}, "notes": ["A carrier's mass is the harmonic mean over directions.", "The distance to the next band is the least at one k-point, among the states within 0.1 eV of the edge.", "Coordinates of k are in the reciprocal axes of the conventional cell.", "The remaining notes are on the crystal's structure and ground state.", "The gap of an oxide of Zn, Cd, In or tetravalent Sn in r²SCAN+rVV10 is often half the real one."], "values": {"electron_mass_mₑ": 0.46, "electron_masses_by_direction_mₑ": {"at 11° from [101]": 0.38, "along b": 0.45, "at 10° from [10−1]": 0.61}, "electron_density_of_states_mass_mₑ": 0.46, "effective_density_of_conduction_states_at_300_K_per_cm3": 7.7e+18, "conduction_bottom_at": "Γ", "distance_to_the_next_conduction_band_eV": 1.13, "hole_mass_mₑ": 6.6, "hole_masses_by_direction_mₑ": {"at 21° from [101]": 2.8, "at 21° from [10−1]": 13, "along b": 37}, "hole_density_of_states_mass_mₑ": 9.5, "effective_density_of_valence_states_at_300_K_per_cm3": 7.4e+20, "valence_top_at": "near k = (0.49, 0, 0.12)", "distance_to_the_next_valence_band_eV": 0.0}, "structure": {"cell": {"a": 7.449, "b": 12.664, "c": 7.402, "beta": 89.95}, "sites": [["Cs", "2a", 0, 0, 0], ["Cs", "2a", 0.3113, 0, 0.6277], ["Cs", "4b", 0.1463, 0.2871, 0.8108], ["Cs", "4b", 0.1632, 0.265, 0.3155], ["Cd", "2a", 0.4384, 0, 0.1326], ["Cd", "2a", 0.8608, 0, 0.5047], ["O", "2a", 0.6128, 0, 0.3585], ["O", "4b", 0.3232, 0.1372, 0.0235], ["O", "4b", 0.4719, 0.3565, 0.5846]], "relaxed_in": "r²SCAN+rVV10", "starting_structure": "a calculated one from the Open Quantum Materials Database"}, "ground_state": {"method": "r²SCAN+rVV10", "program": "dft", "energy_above_hull_meV_per_atom": 28, "magnetic_order": "none"}, "run_times": {"this_property": ["r²SCAN+rVV10 single point with band energies, 6 runs (13 atoms, 3×3×3 k-mesh): from 16 s (bands at 87 k-points) to 2.5 min (bands at 320 k-points) on 16 vCPUs (Intel Xeon), summing to 4.8 min.", "r²SCAN+rVV10 single point with band energies (13 atoms, 3×3×3 k-mesh, bands at 1 k-point): 21 s on 4 vCPUs (Intel Xeon).", "BoltzTraP2, band interpolation and Boltzmann transport (13 atoms, 6 bands, 649 irreducible k-points): 23 s on 4 vCPUs (AMD EPYC).", "Together these used 81 vCPU-minutes."]}}